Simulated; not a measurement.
{"formula": "Rb2LuSi4O10F", "space_group": "P2_1/m", "property": "vacancy", "of": {"defect": "Si vacancy", "charge": 0}, "method": {"name": "r²SCAN supercell, relaxed in a fixed cell", "program": "dft", "known_error": "In 25 pure metals the vacancy's energy was 0.3 eV from the measured one on average and up to 1.1 eV off, and five vacancies other than O's in compounds with a gap were 0.2 to 1.1 eV too low; no alloy or metallic compound was checked, and of magnetic compounds only two oxides, whose O vacancies were 0.3 and 0.9 eV too high."}, "notes": ["Only the neutral defect was calculated, though in a crystal with a gap a charged one may cost less.", "An element's sites are numbered in the order in which the structure lists them.", "The remaining notes are on the crystal's structure and ground state.", "The gap in r²SCAN is typically 20 to 30% too narrow, by our tests."], "caution": "Some of these results are doubtful; see the notes after them.", "values": {"formation_energy_with_its_atom_put_in_its_element_eV": null, "element_as": null, "change_of_net_moment_muB": null}, "structure": {"cell": {"a": 11.683, "b": 8.537, "c": 11.854, "beta": 111.74}, "sites": [["Rb", "2e", 0.0021, 0.25, 0.4698], ["Rb", "2e", 0.0827, 0.25, 0.08], ["Rb", "2e", 0.4641, 0.25, 0.0302], ["Rb", "2e", 0.5551, 0.25, 0.4487], ["Lu", "4f", 0.2938, 0.0034, 0.7098], ["Si", "4f", 0.0172, 0.0688, 0.7542], ["Si", "4f", 0.224, 0.5675, 0.9638], ["Si", "4f", 0.2448, 0.0669, 0.3835], ["Si", "4f", 0.3866, 0.5625, 0.2281], ["O", "2e", 0.2775, 0.25, 0.3664], ["O", "2e", 0.5975, 0.25, 0.7836], ["O", "2e", 0.8183, 0.25, 0.0363], ["O", "2e", 0.9704, 0.25, 0.7466], ["O", "4f", 0.094, 0.0293, 0.8987], ["O", "4f", 0.096, 0.0335, 0.6734], ["O", "4f", 0.1054, 0.0419, 0.2831], ["O", "4f", 0.2563, 0.0239, 0.5166], ["O", "4f", 0.2734, 0.5039, 0.1044], ["O", "4f", 0.3204, 0.5394, 0.9011], ["O", "4f", 0.3418, 0.5345, 0.3424], ["O", "4f", 0.4903, 0.53, 0.7533], ["F", "2e", 0.3212, 0.25, 0.7498], ["F", "2e", 0.732, 0.25, 0.3228]], "relaxed_in": "r²SCAN", "starting_structure": "a measured one from the Crystallography Open Database"}, "ground_state": {"method": "r²SCAN", "program": "dft", "energy_above_hull_meV_per_atom": 0, "magnetic_order": "none"}, "notes_on_the_results": {"notes": ["Those differ slightly, which adds to the error of any difference between the runs, and can by itself fail a check.", "Its energy isn't settled. Of the 44 atoms over 5.0 Å away, it moves 1 by more than the 0.5 Å that is allowed. The largest such move is O's 0.51 Å, so the supercell may be too small for it, or the crystal unstable. In a supercell of 72 atoms that repeats every 8.5 Å, the calculation gave 13.26 eV for the vacancy on Si2, against Si (space group Fd-3m). A lone vacancy's energy in this crystal may be very different, so nothing here counts as a value. A learned potential (PET-OMat) gave DFT its first guess. 30 further starting structures for DFT, on three of the sites, had a new bond or two between the vacancy's anions, or one anion moved into the empty site. Those gave no clearly lower form."]}, "run_times": {"this_property": ["The learned potential PET-OMat, relaxations of a supercell with a vacancy (71 atoms, 4 defect positions): 5.0 min on 16 vCPUs (AMD EPYC).", "r²SCAN relaxation in a fixed cell, 42 runs (9 k-points): from 59 s (71 atoms, 9 steps) to 4.7 min (71 atoms, 40 steps) on 16 vCPUs, summing to 94 min.", "r²SCAN single point, 84 runs: from 11 s (72 atoms, 18 k-points) to 3.0 min (71 atoms, 9 k-points, spin-polarised) on 16 vCPUs, summing to 82 min.", "r²SCAN single point (71 atoms, 9 k-points, spin-polarised): 4.5 min on 16 vCPUs (Intel Xeon).", "Together these used 49 vCPU-hours.", "Its runs, timed or not, include those on the perfect crystal, but not any shared ones behind its element's energy."]}}